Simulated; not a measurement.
{"title": "Ligand exchange on a hydrogen-ended face, on 4H-SiC(0001), with one H on each top Si atom: ZnEt₂ binds at Si–H and loses Et as C₂H₆", "sort": "ligand exchange on a hydrogen-ended face", "process": "Steps of this sort occur in a precursor's half-cycle of atomic layer deposition. These molecules and this surface are one of many combinations that were calculated for comparison, and need not be a working process.", "equation": "Si–H* + ZnEt₂ → Si–ZnEt* + C₂H₆", "notation": "A star marks what is bound to the surface. Et is ethyl.", "surface": "4H-SiC(0001), with one H on each top Si atom", "molecules": ["ZnEt₂, diethylzinc (DEZ)", "C₂H₆, ethane"], "series": [{"series": "on several surfaces: ZnEt₂ binds at X–H and loses Et as C₂H₆", "what_changes": "the surface", "here": "4H-SiC(0001), with one H on each top Si atom"}], "method": {"slab": "The slab was cut from the bulk crystal, with 4 bilayers and an H-capped back. The lowest bilayer and its H are held. The cell has r²SCAN+rVV10's own lattice constants. It ends on a hexagonally stacked bilayer, which is one of this polytype's two sorts of terrace. For this record DFT relaxed all but the 36 held atoms of the slab's 120 (Si₄₈C₄₈H₂₄), in a periodic cell of 10.65 by 10.65 Å at 120° (0.98 nm²) that is 27.5 Å high. Any DFT that went into making the slab beforehand, as for its lattice constants, was done in our DFT code, another plane-wave PAW code.", "dft": "Plane-wave PAW DFT in VASP 6.6.1, with a cutoff of 500 eV, the Γ point alone, Gaussian smearing of 0.01 eV and a dipole correction. Each gas is one molecule in a box, at the same cutoff. The PAW datasets are VASP's C_GW_new, H_GW, Si and Zn_GW, whose projectors are applied in real space on slabs. Structures were converged on r²SCAN+rVV10's own forces, to 0.03 eV/Å unless a doubt says otherwise, by our optimiser, in which a learned potential only chooses the next point. Each energy is then a single point from a fresh start, with its total moment held at a whole number. Where a closed shell on a slab had orbitals that polarise easily, or a narrow gap, a start with opposed moments was tried too, and a triplet if that won, if the gap was narrow or, in r²SCAN+rVV10, if one atom had filled and empty levels close together. A molecule with a small gap was tried at other total moments. Other methods began from r²SCAN+rVV10's moments, and on a slab kept an open shell's total. The lowest state is given, and that search can miss a lower one. The values in HSE06-D3(BJ), rev-vdW-DF2 and RPBE are such single points on r²SCAN+rVV10's structures, and not those methods' own minima or saddles. RPBE has no dispersion term, so can put a state that dispersion binds, as it does a large adsorbed molecule, far too high. Short launches in RPBE start each run, seed its spins, and print the charges of r²SCAN+rVV10's orbitals, which they then hold still. Their energies and forces, of which VASP can warn, aren't used.", "search": "Paths were searched with the potential PET-MAD (PET-MAD-S 1.6, learned from r²SCAN without spin), with D3(BJ) added. From 2 choices of reacting atoms it relaxed 224 poses with the bonds half made, tried to climb from 32 of them to saddles, and drove the bonds from 20 other starts, and found 20 paths, repeats included. A second learned potential made 158 further searches for saddles and relaxed 200 poses of the adsorbed gas. 9 of the lowest paths were then tried in DFT. The record gives one that runs downhill from the gas if there is one, and otherwise the lowest, preferring those without side reactions. Each saddle has a negative curvature in DFT, and was followed down on both sides. A lower path, or another reaction altogether, may exist. Any barrier between the gas and the path's start wasn't searched for in DFT.", "clusters": "A value “on a cluster” is the slab's in HSE06-D3(BJ), plus the named method's less HSE06-D3(BJ)'s on C7H20SiZn, which is cut from each structure around the reacting atoms, with H on its 9 cut bonds. A gas is its own cluster. Those runs are PySCF's, all-electron and scalar-relativistic (X2C), with density fitting and no counterpoise correction. The functionals are in x2c-TZVPPall with added diffuse functions, and the VV10 and rVV10 terms are evaluated on densities that were converged without them. CCSD(T) is on restricted Hartree–Fock orbitals in x2c-TZVPPall, with a frozen core, and without the empty natural orbitals that MP2 and HSE06 hardly fill. MP2 adds those orbitals and the step to x2c-QZVPPall with diffuse functions, without extrapolating. Whatever the cluster leaves out, such as most of a molecule's binding by dispersion, stays the hybrid's. As a test of the cut, the change from r²SCAN+rVV10 to HSE06-D3(BJ) in the barrier differs by 0.01 eV between cluster and slab, or 1% of that value. In six other cases, ωB97M-V's values on a cluster lay a mean 0.07 eV (6%) from its values on the whole slab in our DFT code, mostly binding more, and 0.19 eV (25%) for one adsorption.", "zero_point_terms": "They are harmonic, from the vibrations of 20 atoms at and around the reacting bonds, with all the others held. Each is for r²SCAN+rVV10's own states, and needn't suit a method whose value is between others. DFT's are from central differences of 0.03 Å, which soften the turning of an X–H, so that a free H₂'s or HF's reads up to about 200i cm⁻¹. "}, "known_errors": ["This sort of step hasn't been checked against measurements. Where 17 of our saddles' energies from the gas were set against experiments, mostly for small molecules on silicon and metals, r²SCAN+rVV10 was off by 0.38 eV on average (70% of their mean size), and too low in 16. On the same structures the error was 0.30 eV (55%) in rev-vdW-DF2, 0.28 eV (51%) in RPBE. These checks, and any counts of repeated searches, are from calculations in our DFT code, another code. On our DFT code's structures for 81 cases, VASP's barriers and energies differed from that code's by a mean 0.016 eV in r²SCAN+rVV10 (1.4% of their mean size), by 0.009 eV or less in HSE06-D3(BJ) and RPBE (under 1%), and by 0.031 eV in rev-vdW-DF2 (3%). In the 38 quickest of 64 cases that were repeated whole, r²SCAN+rVV10's values differed by a median 0.013 eV (1%). But three of those searches ended with another path or site, and had values up to fourfold, or 1.5 eV, apart.", "In 97 random steps of this kind, searched with one potential, a second search with twice the tries found a path more than 0.1 eV lower, or one with no barrier, in 16, where barriers averaged 0.9 eV. Three slower ones hadn't ended, and neither search can find a mechanism that wasn't among its routes.", "In our DFT code, a finer k-mesh moved barriers and reaction energies by under 0.01 eV on average (under 1%), and by 0.17 eV at most.", "Energies are electronic ones, extrapolated to no smearing, with no zero-point, thermal or entropy terms and no spin–orbit coupling. They hold for this slab and coverage, and the slab's size wasn't varied for this case."], "reacting_bonds": {"site_and_mechanism": "at a SiH bonded to three C, with that group's own hydrogen", "bonds_to_form": ["H119–C130", "Zn121–Si95"], "bonds_to_break": ["Si95–H119", "Zn121–C130"]}, "outcome": "One saddle was found on the path.", "values": [{"quantity": "barrier", "definition": "The energy of the saddle less that of the path's start.", "eV": {"r²SCAN+rVV10": 1.64, "CCSD(T) on a cluster": 1.94, "HSE06-D3(BJ)": 1.75, "rev-vdW-DF2": 1.68, "RPBE": 1.98, "ωB97M-V on a cluster": 2.0}, "agreement": "The slab's 3 methods with dispersion span 0.11 eV, or 7% of r²SCAN+rVV10's value.", "zero_point_term_to_add_eV": {"r²SCAN+rVV10": -0.06}}, {"quantity": "saddle's energy from the gas", "definition": "The energy of the saddle less that of the reactants apart. It's negative where the saddle lies below the gas's level.", "eV": {"r²SCAN+rVV10": 1.25, "CCSD(T) on a cluster": 1.41, "HSE06-D3(BJ)": 1.2, "rev-vdW-DF2": 1.29, "RPBE": 2.22, "ωB97M-V on a cluster": 1.49}, "agreement": "The slab's 3 methods with dispersion agree on the sign, and span 0.09 eV, or 7% of r²SCAN+rVV10's value. RPBE, without dispersion, has the same sign as r²SCAN+rVV10.", "zero_point_term_to_add_eV": {"r²SCAN+rVV10": -0.04}}, {"quantity": "reverse barrier", "definition": "The energy of the saddle less that of the path's end.", "eV": {"r²SCAN+rVV10": 2.3, "CCSD(T) on a cluster": 2.55, "HSE06-D3(BJ)": 2.46, "rev-vdW-DF2": 2.28, "RPBE": 2.53, "ωB97M-V on a cluster": 2.65}, "agreement": "The slab's 3 methods with dispersion span 0.18 eV, or 8% of r²SCAN+rVV10's value.", "zero_point_term_to_add_eV": {"r²SCAN+rVV10": -0.12}}, {"quantity": "largest rise", "definition": "Each method's own largest rise from one state to a later one, between the reactants and the products, among the states that it calculated. In r²SCAN+rVV10 it's from the path's start to the saddle.", "eV": {"r²SCAN+rVV10": 1.64, "CCSD(T) on a cluster": 1.94, "HSE06-D3(BJ)": 1.75, "rev-vdW-DF2": 1.68, "RPBE": 2.22, "ωB97M-V on a cluster": 2.0}, "agreement": "The slab's 3 methods with dispersion span 0.11 eV, or 7% of r²SCAN+rVV10's value.", "zero_point_term_to_add_eV": {"r²SCAN+rVV10": -0.06}}, {"quantity": "adsorption energy", "definition": "The energy of the path's start less that of the reactants apart. It's negative where the gas binds, before it reacts. Only places near the reacting sites were searched.", "eV": {"r²SCAN+rVV10": -0.39, "CCSD(T) on a cluster": -0.53, "HSE06-D3(BJ)": -0.55, "rev-vdW-DF2": -0.38, "RPBE": 0.24, "ωB97M-V on a cluster": -0.52}, "agreement": "The slab's 3 methods with dispersion agree on the sign, and span 0.17 eV, or 44% of r²SCAN+rVV10's value. RPBE, without dispersion, has the opposite sign to r²SCAN+rVV10.", "zero_point_term_to_add_eV": {"r²SCAN+rVV10": 0.01}}, {"quantity": "reaction energy", "definition": "The energy of the products apart less that of the reactants apart. It's negative where the step releases energy. The surface after was relaxed from this path's end, and may not be in its lowest form.", "eV": {"r²SCAN+rVV10": -0.84, "CCSD(T) on a cluster": -0.88, "HSE06-D3(BJ)": -1.01, "rev-vdW-DF2": -0.8, "RPBE": -0.55, "ωB97M-V on a cluster": -0.92}, "agreement": "The slab's 3 methods with dispersion agree on the sign, and span 0.21 eV, or 25% of r²SCAN+rVV10's value. RPBE, without dispersion, has the same sign as r²SCAN+rVV10.", "zero_point_term_to_add_eV": {"r²SCAN+rVV10": 0.06}}, {"quantity": "reaction energy before anything leaves", "definition": "The energy of the path's end less that of the reactants apart.", "eV": {"r²SCAN+rVV10": -1.05, "CCSD(T) on a cluster": -1.14, "HSE06-D3(BJ)": -1.26, "rev-vdW-DF2": -0.99, "RPBE": -0.31, "ωB97M-V on a cluster": -1.16}, "agreement": "The slab's 3 methods with dispersion agree on the sign, and span 0.27 eV, or 26% of r²SCAN+rVV10's value. RPBE, without dispersion, has the same sign as r²SCAN+rVV10.", "zero_point_term_to_add_eV": {"r²SCAN+rVV10": 0.08}}, {"quantity": "desorption energy of what leaves", "definition": "The energy of the products apart less that of the path's end. It includes the surface's relaxation afterwards, and no barrier to it was searched for.", "eV": {"r²SCAN+rVV10": 0.21, "CCSD(T) on a cluster": 0.26, "HSE06-D3(BJ)": 0.25, "rev-vdW-DF2": 0.19, "RPBE": -0.25, "ωB97M-V on a cluster": 0.24}, "agreement": "The slab's 3 methods with dispersion agree on the sign, and span 0.06 eV, or 29% of r²SCAN+rVV10's value. RPBE, without dispersion, has the opposite sign to r²SCAN+rVV10.", "zero_point_term_to_add_eV": {"r²SCAN+rVV10": -0.02}}], "rate_constants": {"about": "log₁₀ of rates in s⁻¹ over one saddle at one site, by harmonic transition-state theory. Each takes its method's energies, and r²SCAN+rVV10's quantum vibrations of the atoms that the zero-point terms cover, with those under 50 cm⁻¹ raised to that. The spread is that of the methods with dispersion. It isn't the whole error, since tunnelling, other paths, anharmonic motion and the other atoms' entropy are left out. None is given where a barrier is too low for the theory, or from a molecule that the method binds by under 3kT. They haven't been checked against measurements, and aren't rates of growth or etching.", "tables": [{"of": "From the gas over the saddle. It's for a free site and an ideal gas at 1 Torr, and holds while adsorbed molecules mostly desorb again. None is given where they would mostly fill the site.", "rates": [{"celsius": 100, "log10_per_second": {"r²SCAN+rVV10": -15.9, "CCSD(T) on a cluster": -18.0, "HSE06-D3(BJ)": -15.2, "rev-vdW-DF2": -16.4, "RPBE": -29.0, "ωB97M-V on a cluster": -19.0}, "spread_in_decades": 3.8}, {"celsius": 200, "log10_per_second": {"r²SCAN+rVV10": -12.2, "CCSD(T) on a cluster": -13.9, "HSE06-D3(BJ)": -11.6, "rev-vdW-DF2": -12.7, "RPBE": -22.5, "ωB97M-V on a cluster": -14.7}, "spread_in_decades": 3.1}, {"celsius": 300, "log10_per_second": {"r²SCAN+rVV10": -9.8, "CCSD(T) on a cluster": -11.2, "HSE06-D3(BJ)": -9.3, "rev-vdW-DF2": -10.2, "RPBE": -18.3, "ωB97M-V on a cluster": -11.8}, "spread_in_decades": 2.5}, {"celsius": 400, "log10_per_second": {"r²SCAN+rVV10": -8.1, "CCSD(T) on a cluster": -9.2, "HSE06-D3(BJ)": -7.7, "rev-vdW-DF2": -8.4, "RPBE": -15.3, "ωB97M-V on a cluster": -9.8}, "spread_in_decades": 2.1}]}, {"of": "From the path's start over the saddle. The molecule can desorb instead, so this doesn't rank gases by how readily they react.", "rates": [{"celsius": 100, "log10_per_second": {"r²SCAN+rVV10": -8.9, "CCSD(T) on a cluster": -12.9, "HSE06-D3(BJ)": -10.3, "rev-vdW-DF2": -9.4, "RPBE": null, "ωB97M-V on a cluster": -13.7}, "spread_in_decades": 4.8}, {"celsius": 200, "log10_per_second": {"r²SCAN+rVV10": -4.3, "CCSD(T) on a cluster": -7.4, "HSE06-D3(BJ)": -5.4, "rev-vdW-DF2": -4.7, "RPBE": null, "ωB97M-V on a cluster": -8.1}, "spread_in_decades": 3.8}, {"celsius": 300, "log10_per_second": {"r²SCAN+rVV10": -1.3, "CCSD(T) on a cluster": -3.9, "HSE06-D3(BJ)": -2.2, "rev-vdW-DF2": -1.6, "RPBE": null, "ωB97M-V on a cluster": -4.4}, "spread_in_decades": 3.1}, {"celsius": 400, "log10_per_second": {"r²SCAN+rVV10": 0.8, "CCSD(T) on a cluster": -1.4, "HSE06-D3(BJ)": 0.1, "rev-vdW-DF2": 0.6, "RPBE": null, "ωB97M-V on a cluster": -1.9}, "spread_in_decades": 2.7}]}, {"of": "Backwards from the path's end over the saddle. The molecule can desorb instead, so this doesn't rank gases by how readily they react.", "rates": [{"celsius": 100, "log10_per_second": {"r²SCAN+rVV10": -17.9, "CCSD(T) on a cluster": -21.3, "HSE06-D3(BJ)": -20.0, "rev-vdW-DF2": -17.7, "RPBE": null, "ωB97M-V on a cluster": -22.6}, "spread_in_decades": 4.9}, {"celsius": 200, "log10_per_second": {"r²SCAN+rVV10": -11.7, "CCSD(T) on a cluster": -14.4, "HSE06-D3(BJ)": -13.4, "rev-vdW-DF2": -11.5, "RPBE": null, "ωB97M-V on a cluster": -15.4}, "spread_in_decades": 3.9}, {"celsius": 300, "log10_per_second": {"r²SCAN+rVV10": -7.7, "CCSD(T) on a cluster": -9.9, "HSE06-D3(BJ)": -9.1, "rev-vdW-DF2": -7.5, "RPBE": null, "ωB97M-V on a cluster": -10.7}, "spread_in_decades": 3.2}, {"celsius": 400, "log10_per_second": {"r²SCAN+rVV10": -4.8, "CCSD(T) on a cluster": -6.7, "HSE06-D3(BJ)": -6.0, "rev-vdW-DF2": null, "RPBE": null, "ωB97M-V on a cluster": -7.4}}]}]}, "notes": ["A separate search over sites and conformers found no product of this equation alone that lies more than 0.05 eV below this path's.", "HSE06-D3(BJ)'s exact exchange is on VASP's coarser grid (PRECFOCK = Fast). "], "states": {"about": "All of these are r²SCAN+rVV10's, unless a key names another method. An atom's number is its place in the cell, and a bonded neighbour is any atom within about 1.3 times the sum of the covalent radii, which at a saddle can be a mere contact. Energies count from the surface before the step, with any arriving gas far away. An imaginary wavenumber is from DFT's curvature along a direction that the optimiser's model gave, so its size is roughly a lower limit. Stiff vibrations are the harmonic ones above 1300 cm⁻¹, of the atoms around the reacting bonds alone. A slab's gap and edges are those of the whole thin slab at its k-points, surface states and underside included, so they aren't the material's own. Where a molecule has no bound empty level, its LUMO is a state of its box. The dipole is the whole cell's, and is positive where its positive end is on top. Bader's charges are from VASP's smooth valence density, in basins that critic2 found, and in tests lay up to 0.23 e from those of our DFT code (about 6% of Si's, and 10% of H's). ", "in_order": [{"state": "the surface before the step", "is": "a minimum", "lengths_Å": {"Si95–H119": 1.49}, "stiff_vibrations_per_cm": [2178], "bonded_neighbours_Å": {"Si95": "H119 1.49, C80 1.88, C83 1.88, C79 1.88", "H119": "Si95 1.49"}, "bader_charges_e": {"Si95": 2.73, "H119": -0.65}, "gap_eV": {"r²SCAN+rVV10": 2.84, "HSE06-D3(BJ)": 3.44}, "band_edges_from_the_vacuum_eV": {"r²SCAN+rVV10": {"highest_filled": -6.14, "lowest_empty": -3.3}, "HSE06-D3(BJ)": {"highest_filled": -6.52, "lowest_empty": -3.07}}, "dipole_e_Å": -1.04}, {"state": "the arriving gas", "is": "a molecule of ZnC₄H₁₀", "lengths_Å": {"Zn121–C130": 1.93}, "bonded_neighbours_Å": {"Zn121": "C123 1.93, C130 1.93", "C130": "H135 1.10, H134 1.10, C129 1.53, Zn121 1.93"}, "bader_charges_e": {"Zn121": 0.74, "C130": -0.28}, "homo_lumo_gap_eV": {"r²SCAN+rVV10": 5.14, "HSE06-D3(BJ)": 5.56}}, {"state": "the path's start", "is": "a minimum", "energy_eV": -0.39, "lengths_Å": {"H119–C130": 3.36, "Zn121–Si95": 4.16, "Si95–H119": 1.5, "Zn121–C130": 1.94}, "bonded_neighbours_Å": {"Si95": "H119 1.50, C83 1.88, C80 1.88, C79 1.88", "H119": "Si95 1.50", "Zn121": "C130 1.94, C123 1.94", "C130": "H135 1.10, H134 1.10, C129 1.53, Zn121 1.94"}, "bader_charges_e": {"Si95": 2.72, "H119": -0.66, "Zn121": 0.75, "C130": -0.3, "sum over the atoms from the gas": -0.01}, "gap_eV": {"r²SCAN+rVV10": 2.3, "HSE06-D3(BJ)": 3.03}, "dipole_e_Å": -1.05}, {"state": "the saddle", "is": "a saddle", "energy_eV": 1.25, "lengths_Å": {"H119–C130": 1.76, "Zn121–Si95": 2.67, "Si95–H119": 1.97, "Zn121–C130": 2.12}, "angles_deg": {"Si95–H119–C130": 176, "Zn121–C130–H119": 46, "H119–Si95–Zn121": 36, "C130–Zn121–Si95": 102}, "imaginary_wavenumber_per_cm": 1120, "bonded_neighbours_Å": {"Si95": "C79 1.90, C80 1.90, C83 1.91, Zn121 2.67", "H119": "Zn121 1.56", "Zn121": "H119 1.56, C123 1.94, C130 2.12, Si95 2.67", "C130": "H135 1.09, H134 1.10, C129 1.52, Zn121 2.12"}, "bader_charges_e": {"Si95": 2.04, "H119": -0.12, "Zn121": 0.74, "C130": -0.18}, "gap_eV": {"r²SCAN+rVV10": 2.03, "HSE06-D3(BJ)": 2.57}, "dipole_e_Å": -0.91, "other_bonds_since_the_reactants": "H119–Zn121 formed"}, {"state": "the path's end", "is": "a minimum", "energy_eV": -1.05, "lengths_Å": {"H119–C130": 1.1, "Zn121–Si95": 2.37, "Si95–H119": 4.18, "Zn121–C130": 3.64}, "bonded_neighbours_Å": {"Si95": "C83 1.90, C79 1.90, C80 1.91, Zn121 2.37", "H119": "C130 1.10", "Zn121": "C123 1.94, Si95 2.37", "C130": "H134 1.09, H135 1.09, H119 1.10, C129 1.52"}, "bader_charges_e": {"Si95": 1.93, "H119": -0.09, "Zn121": 0.52, "C130": 0.1}, "gap_eV": {"r²SCAN+rVV10": 2.59, "HSE06-D3(BJ)": 3.19}, "dipole_e_Å": -0.95}, {"state": "the surface after the step", "is": "a minimum", "lengths_Å": {"Zn121–Si95": 2.36}, "bonded_neighbours_Å": {"Si95": "C83 1.90, C79 1.90, C80 1.90, Zn121 2.36", "Zn121": "C123 1.94, Si95 2.36"}, "bader_charges_e": {"Si95": 1.94, "Zn121": 0.51}, "gap_eV": {"r²SCAN+rVV10": 2.58, "HSE06-D3(BJ)": 3.2}, "band_edges_from_the_vacuum_eV": {"r²SCAN+rVV10": {"highest_filled": -5.8, "lowest_empty": -3.21}, "HSE06-D3(BJ)": {"highest_filled": -6.2, "lowest_empty": -3.0}}, "dipole_e_Å": -1.0}, {"state": "the leaving gas", "is": "a molecule of C₂H₆", "lengths_Å": {"H119–C130": 1.09}, "bonded_neighbours_Å": {"H119": "C130 1.09", "C130": "H135 1.09, H134 1.09, H119 1.09, C129 1.52"}, "bader_charges_e": {"H119": -0.07, "C130": 0.11}, "homo_lumo_gap_eV": {"r²SCAN+rVV10": 8.34, "HSE06-D3(BJ)": 8.75}}]}, "structures": {"about": "Positions in Å of the reacting groups and the atoms that hold them, with the vacuum along +z. The slab is periodic in its plane, so two bonded atoms may be printed a cell apart. The minima and saddles are r²SCAN+rVV10's.", "the path's start": "C79 4.44 4.61 14.65; C80 4.44 7.69 14.65; C83 7.10 6.15 14.65; Si95 5.33 6.15 15.26; H119 5.33 6.15 16.76; Zn121 5.37 6.06 19.42; C122 3.32 8.16 19.53; C123 3.52 6.64 19.45; H124 2.26 8.43 19.50; H125 3.74 8.57 20.45; H126 3.81 8.68 18.70; H127 3.03 6.24 18.56; H128 3.03 6.15 20.30; C129 7.40 3.95 19.46; C130 7.21 5.47 19.46; H131 8.46 3.66 19.42; H132 6.97 3.48 20.35; H133 6.92 3.47 18.59; H134 7.70 5.90 20.34; H135 7.73 5.91 18.60", "the saddle": "C79 4.44 4.61 14.66; C80 4.44 7.69 14.66; C83 7.10 6.15 14.67; Si95 5.32 6.15 15.34; H119 6.10 6.10 17.15; Zn121 4.76 6.20 17.95; C122 3.02 7.72 19.67; C123 3.14 6.35 19.00; H124 2.12 7.78 20.30; H125 3.87 7.95 20.31; H126 2.94 8.53 18.93; H127 2.26 6.14 18.39; H128 3.19 5.56 19.76; C129 6.69 4.65 19.47; C130 6.69 6.02 18.81; H131 7.59 4.49 20.09; H132 5.82 4.50 20.11; H133 6.68 3.84 18.72; H134 6.58 6.84 19.54; H135 7.63 6.20 18.28", "the path's end": "C79 4.44 4.61 14.65; C80 4.44 7.69 14.63; C83 7.10 6.15 14.65; Si95 5.32 6.15 15.33; H119 7.69 5.91 18.77; Zn121 5.08 6.46 17.67; C122 4.34 8.51 19.58; C123 4.62 7.01 19.48; H124 4.03 8.81 20.58; H125 5.23 9.11 19.33; H126 3.55 8.83 18.89; H127 3.74 6.44 19.78; H128 5.42 6.72 20.17; C129 6.97 3.97 19.46; C130 7.92 5.16 19.53; H131 7.18 3.25 20.25; H132 5.92 4.28 19.57; H133 7.06 3.45 18.50; H134 7.86 5.66 20.50; H135 8.95 4.85 19.38"}, "run_times": ["search for the step's paths with the learned potential PET-MAD and D3(BJ) (135 atoms): 3,200 s on 16 vCPUs (AMD EPYC).", "first guesses at the step's saddles with the learned potential PET-MAD and D3(BJ) (135 atoms): 589 s on 16 vCPUs (AMD EPYC).", "searches for saddles and their ends with a learned potential, and not DFT, 3 runs (135 atoms): 21 to 74 s each on one shared H100.", "relaxations with a learned potential, and not DFT, 2 runs (127 to 135 atoms): 22 to 36 s each on one shared H100.", "checks of the proposed structures with the learned potential PET-MAD and D3(BJ), 2 runs (135 atoms): 60 to 154 s each on 8 vCPUs (AMD EPYC).", "search for the lowest product with the learned potential PET-MAD and D3(BJ) (135 atoms): 444 s on 16 vCPUs (Intel Xeon).", "single points of a molecule or a capped cluster in HSE06-D3(BJ), ωB97M-V, r²SCAN+rVV10, in a triple-zeta basis, in PySCF, 7 runs (8 to 29 atoms): 24 to 326 s each on 8 vCPUs (Intel Xeon).", "CCSD(T) of a molecule or a capped cluster in a triple-zeta basis, with MP2 in a quadruple-zeta one, in PySCF, 3 runs (8 to 15 atoms): 15 to 282 s each on 8 vCPUs (Intel Xeon).", "CCSD(T) of a molecule or a capped cluster in a triple-zeta basis, with MP2 in a quadruple-zeta one, in PySCF, in which at least one calculation stopped for want of memory, 3 runs (29 atoms): 61 to 133 s each on 16 vCPUs (AMD EPYC, Intel Xeon).", "CCSD(T) of a molecule or a capped cluster in a triple-zeta basis, with MP2 in a quadruple-zeta one, in PySCF, 3 runs (29 atoms): 1,182 to 1,873 s each on 32 vCPUs (AMD EPYC, Intel Xeon).", "CCSD(T) of a molecule or a capped cluster in a triple-zeta basis, with MP2 in a quadruple-zeta one, in PySCF (21 atoms): 564 s on 16 vCPUs (AMD EPYC)."]}